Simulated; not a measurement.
{"formula": "K2ZrI6", "space_group": "R-3", "property": "band gap", "method": {"name": "HSE06, without phonons or spin–orbit coupling, but for the values that name the coupling", "program": "dft", "known_error": "In our tests on 150 semiconductors to which it gave 1 to 4 eV, HSE06 missed the measured gap by 0.3 eV on average, and was up to about 1 eV too narrow in ionic ones."}, "notes": ["The change that spin–orbit coupling makes to the gap is from HSE06 made self-consistent with it.", "In our tests on 16 gaps under 4 eV, HSE06 with the coupling was 0.2 eV narrower than measured on average, and it can be 1 eV narrower in an ionic crystal.", "Coordinates of k are in the reciprocal axes of the conventional cell."], "caution": "The crystal's structure or ground state is in some doubt; see the notes after the results.", "values": {"band_gap_eV": 2.69, "gap_type": "indirect", "valence_top_at": "Γ", "conduction_bottom_at": "zone-boundary point k = (0, 0.5, 1)", "least_direct_gap_eV": 2.73, "least_direct_gap_at": "Γ", "band_gap_with_spin_orbit_eV": 2.41, "gap_type_with_spin_orbit": "direct, or nearly so", "least_direct_gap_with_spin_orbit_eV": 2.41}, "structure": {"cell": {"a": 8.135, "c": 19.337}, "sites": [["K", "6c", 0, 0, 0.2691], ["Zr", "3a", 0, 0, 0], ["I", "18f", 0.0892, 0.3231, 0.0849]], "relaxed_in": "r²SCAN+rVV10", "starting_structure": "a calculated one, made by putting other elements into a structure from the Materials Project or the Crystallography Open Database and relaxing it with the learned potential PET-OMat"}, "ground_state": {"method": "r²SCAN+rVV10", "program": "dft", "energy_above_hull_meV_per_atom": 19, "band_gap_eV": 2.11, "band_gap_with_spin_orbit_eV": 1.86, "magnetic_order": "none"}, "notes_on_the_results": {"notes": ["The remaining notes are on the crystal's structure and ground state.", "The crystal's relaxation moved far from the starting structure.", "The crystal's strongest bonds, judged by their lengths, formed layers before its relaxation, and now form a three-dimensional network.", "The crystal lies 19 meV per atom above another structure of this formula, one from Alexandria in space group P2_1/c."]}, "run_times": {"this_property": ["HSE06 single point with band energies (9 atoms, 3×3×3 k-mesh, bands at 4 k-points): 24 s on 16 vCPUs (AMD EPYC).", "HSE06 single point (9 atoms, 16 k-points): 11 s on 16 vCPUs (AMD EPYC).", "HSE06+SOC single point (9 atoms, 16 k-points): 49 s on 16 vCPUs (AMD EPYC).", "Together these used 22 vCPU-minutes."]}}